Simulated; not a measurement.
{"formula": "NbFeCoIr", "space_group": "Pmmm", "property": "magnetocrystalline anisotropy and orbital moments", "method": {"name": "r²SCAN with spin–orbit coupling, in the projected form, by second variation, summed by tetrahedra", "program": "dft", "known_error": "On 20 ferromagnetic metals in our tests, given their measured structures and orders, it had the measured easy direction for 16 and the anisotropy constant within a factor of two for 10, but another order can reverse its sign. r²SCAN has no unique form for spins that can tilt. On 60 random magnets with small cells, in the DFT code but with smearing, older PAW data and coarser k-meshes, the spin–orbit part in its multicollinear form, which we trust less, differed from the projected form's by a median of 21%, and had the other sign for 6. In the projected form, second variation came within 10% of self-consistent runs for 56 of the 58 of those that had both."}, "notes": ["The anisotropy field is 2K/M, the magnetic hardness is √(K/μ₀M²), and the bound on the energy product is for a coercivity as large as that field.", "The anisotropy is for 0 K, and includes the dipolar energy. We haven't tested the orbital moments against measurements.", "The remaining notes are on the crystal's structure and ground state.", "r²SCAN puts the magnetic metals Cr, Fe and Co too low in energy beside many of their compounds, so one that has been made can seem unstable, most of all where that element is among its competing phases.", "r²SCAN can give a metal moments that are too large, or that the real one lacks, and can choose the wrong order."], "caution": "Some of these results are doubtful; see the notes after them.", "structure": {"cell": {"a": 3.812, "b": 3.667, "c": 3.853}, "sites": [["Nb", "1a", 0, 0, 0], ["Fe", "1d", 0.5, 0, 0.5], ["Co", "1f", 0.5, 0.5, 0], ["Ir", "1g", 0, 0.5, 0.5]], "relaxed_in": "r²SCAN", "starting_structure": "a calculated one from the Alexandria database"}, "values": {"anisotropy_constant_MJ_per_m3": 0.48, "anisotropy_energy_meV_per_magnetic_atom": 0.081, "easy_axis": "c", "hard_axis": "a", "direction_is_clear_of_the_k_point_error": true, "anisotropy_field_T": 2.0, "magnetic_hardness_parameter": 1.3, "bound_on_the_energy_product_kJ_per_m3": 72, "spin_magnetisation_T": 0.6, "orbital_moments_μB": {"spins along c": {"Nb": -0.017, "Fe": 0.077, "Co": 0.04, "Ir": -0.004}, "spins along b": {"Nb": -0.013, "Fe": 0.061, "Co": 0.033, "Ir": -0.009}}}, "ground_state": {"method": "r²SCAN", "program": "dft", "energy_above_hull_meV_per_atom": 191, "magnetic_order": "ferromagnetic"}, "notes_on_the_results": {"notes": ["Spin–orbit coupling is added to the collinear state by second variation. In r²SCAN the spin moments within atomic spheres are Nb −0.44, Fe 2.52, Co 1.07 μB. The magnetic atoms are taken to be those of Fe and Co.", "The easiest direction is c. Spins along b cost 0.081 meV per magnetic atom more, and along a, the hardest, 0.434. The barrier between the first two is K = 0.48 MJ/m³, to within about 0.20 from the k-points and how they are summed.", "In meV per magnetic atom, the energy along b less that along c is made of +0.096 from spin–orbit coupling in second variation with smearing, −0.010 from removing the smearing and −0.006 from the dipolar fields between the atoms (without a sample's shape). Half the change in each element's spin–orbit energy is Nb −0.032, Fe +0.153, Co −0.137, Ir +0.114. That splits what two elements cause together equally between them, and would add up to the first part if second order were exact.", "Orbital moments are means over a site's atoms, projected on orthogonalised (Löwdin) atomic orbitals, in second variation, and positive where parallel to the atom's spin.", "The elements' parts nearly cancel, so second variation may be far off a self-consistent result.", "The dipolar part is summed over the spin density of the run without spin–orbit coupling. It leaves out each atom's field on itself, taking an atom to be all the points that lie nearest to it.", "In its projected form, r²SCAN sees the spin density only along the direction that is being tested, so a tilt of the spins away from that direction has no exchange field.", "The finest k-mesh has 18,522 points. The directions' energies are summed on it by tetrahedra, which have no smearing but converge more slowly with the k-mesh. The density, the spin and orbital moments and the elements' shares have a Gaussian smearing of 0.1 eV. The PAW data and the cutoff, of 627 eV, are the defaults of the DFT code."]}, "run_times": {"this_property": ["r²SCAN single point (4 atoms, 686 k-points, spin-polarised): 19 s on 4 vCPUs (Intel Xeon).", "NumPy and SciPy, dipolar sum over the spin density: 1 s on 4 vCPUs (Intel Xeon).", "r²SCAN single point with force-theorem magnetic anisotropy, continued from the converged state, 2 runs (4 atoms, 686 k-points, spin-polarised): 2.2 min (5,488-point k-mesh for the non-self-consistent bands) and 4.2 min (18,522-point k-mesh for the non-self-consistent bands) on 4 vCPUs (Intel Xeon).", "Together these used 27 vCPU-minutes."]}}